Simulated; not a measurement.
{"formula": "C5H18Cl3N5O3RuS", "space_group": "P2_1", "property": "band gap", "method": {"name": "HSE06, without phonons or spin–orbit coupling, but for the values that name the coupling", "program": "dft", "known_error": ""}, "notes": ["If this gap lies between the filled and the empty d levels of Ru, excitations within that shell can absorb light far below it.", "Coordinates of k are in the reciprocal axes of the conventional cell."], "values": {"band_gap_eV": 3.41, "gap_type": "indirect, but nearly direct", "valence_top_at": "zone-boundary point k = (0.5, 0, 0)", "conduction_bottom_at": "zone-boundary point k = (0, 0.5, 0)", "least_direct_gap_eV": 3.43, "least_direct_gap_at": "Γ", "band_gap_with_spin_orbit_eV": 3.41}, "structure": {"cell": {"a": 7.039, "b": 10.532, "c": 9.916, "beta": 91.88}, "sites": [["Ru", "2a", 0.2154, -0.0004, 0.3117], ["C", "2a", 0.2953, 0.9359, 0.0203], ["C", "2a", 0.3832, 0.9341, 0.8979], ["C", "2a", 0.3887, 0.5813, 0.0078], ["C", "2a", 0.4536, 0.5063, 0.1146], ["C", "2a", 0.4856, 0.577, 0.889], ["O", "2a", 0.1089, 0.4242, 0.4955], ["O", "2a", 0.1205, 0.0721, 0.6094], ["O", "2a", 0.3793, 0.2558, 0.7431], ["N", "2a", 0.0336, 0.5322, 0.8086], ["N", "2a", 0.193, 0.8003, 0.2844], ["N", "2a", 0.2534, 0.2002, 0.3199], ["N", "2a", 0.3605, 0.0039, 0.1268], ["N", "2a", 0.4815, 0.9666, 0.4128], ["H", "2a", -0.0006, 0.5898, 0.8876], ["H", "2a", 0.0906, 0.7712, 0.2156], ["H", "2a", 0.1309, 0.581, 0.7546], ["H", "2a", 0.0959, 0.4522, 0.8482], ["H", "2a", 0.1603, 0.2468, 0.3791], ["H", "2a", 0.1667, 0.8809, 0.0324], ["H", "2a", 0.1683, 0.7555, 0.3736], ["H", "2a", 0.3212, 0.7662, 0.2549], ["H", "2a", 0.2636, 0.6404, 0.0159], ["H", "2a", 0.3105, 0.2553, 0.8275], ["H", "2a", 0.3869, 0.2266, 0.3529], ["H", "2a", 0.2323, 0.2375, 0.2251], ["H", "2a", 0.3096, 0.195, 0.6872], ["H", "2a", 0.3251, 0.8778, 0.8147], ["H", "2a", 0.4395, 0.4044, 0.6422], ["H", "2a", 0.4372, 0.6331, 0.8028], ["H", "2a", 0.4629, 0.923, 0.5031], ["H", "2a", 0.563, 0.0456, 0.4308], ["S", "2a", 0.0655, 0.9968, 0.4909], ["Cl", "2a", 0.1205, 0.2586, 0.9895], ["Cl", "2a", 0.2627, 0.7342, 0.6047], ["Cl", "2a", 0.3294, 0.501, 0.2605]], "relaxed_in": "r²SCAN+rVV10", "starting_structure": "a measured one from the Crystallography Open Database"}, "ground_state": {"method": "r²SCAN+rVV10", "program": "dft", "energy_above_hull_meV_per_atom": 160, "band_gap_eV": 2.14, "magnetic_order": "none"}, "notes_on_the_results": {"notes": ["Spin–orbit coupling doesn't change the gap in r²SCAN on this structure, and so is taken not to change HSE06's."]}, "run_times": {"this_property": ["HSE06 single point with band energies (72 atoms, 16 k-points, bands at 4 k-points): 31 s on 32 vCPUs (AMD EPYC).", "r²SCAN single point, 2 runs (72 atoms): 21 s (16 k-points) and 46 s (60 k-points) on 16 vCPUs (Intel Xeon).", "r²SCAN single point with band energies, 2 runs (72 atoms, 16 k-points): 15 s (bands at 27 k-points) and 63 s (bands at 61 k-points) on 16 vCPUs.", "r²SCAN+SOC single point with band energies (72 atoms, 16 k-points, with a search for the band edges over many further k-points): 3.5 min on 16 vCPUs (Intel Xeon).", "Together these used 1.9 vCPU-hours.", "Of these, the runs added for a study of the band edges with spin–orbit coupling (methods run: r²SCAN, r²SCAN+SOC) used 95 vCPU-minutes.", "A calculation may also rest on runs that weren't added for it."]}}